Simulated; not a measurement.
{"formula": "CdIn2I2Cl2", "space_group": "C2/m", "property": "relaxed structure and formation energy", "method": {"name": "r²SCAN+rVV10", "program": "our DFT code", "known_error": "On layered crystals in our tests, it missed measured formation enthalpies by 0.08 eV per atom and volumes by 1.9% on average. Its competing phases and elements may have used any of our builds. Put on one zero, their energies agreed within 0.13 meV per atom in nine of ten, but about one magnetic run in fifty ended in another state."}, "notes": ["The values with spin–orbit coupling rest on a further run, with no atom moved. All the others leave it out. In our tests on six compounds, our DFT code and VASP differed by 0.01 eV per atom on average in the coupling's effect on the formation energy.", "The hull is built from a list of measured and predicted phases of these elements, in the same method. Most of those were relaxed by a learned potential and then loosely by DFT, which in a few left the potential's cell as it was.", "The formation energy is relative to hcp Cd, fcc In, solid I₂ and Cl₂ molecules.", "Our list of phases has no other structure of this formula, so none was compared.", "The gap of a halide in r²SCAN+rVV10 is typically 25 to 35% too narrow, by our tests."], "values": {"formation_energy_eV_per_atom": -0.873, "energy_above_hull_meV_per_atom": 38, "cohesive_energy_eV_per_atom": 2.61, "band_gap_eV": 2.31, "gap_is_direct": false, "least_direct_gap_eV": 2.37, "density_g_per_cm3": 4.83, "volume_Å3_per_atom": 32.72, "magnetic_order": "none", "formation_energy_with_spin_orbit_eV_per_atom": -0.861, "band_gap_with_spin_orbit_eV": 2.28, "least_direct_gap_with_spin_orbit_eV": 2.35, "dimensions_of_bonding": 2, "is_polar": false, "nearest_neighbours_Å": {"Cd–Cl": 2.62, "In–Cl": 2.94, "Cd–I": 3.0}, "neighbours": {"Cd": "2 Cl at 2.62 Å (180° apart) and 4 I at 3.00 Å [CdCl₂I₄ octahedron]", "In": "3 Cl (2 at 2.94 and 1 at 2.96 Å) and 1 In at 3.53 Å [InCl₃, with angles of 74 and 94°]", "I": "2 Cd at 3.00 Å (91° apart)", "Cl": "1 Cd at 2.62 Å and 3 In (2 at 2.94 and 1 at 2.96 Å)"}, "lowest_mixture_of_other_formulas": [{"formula": "InI", "space_group": "Cmcm", "share_of_atoms": 0.571, "formation_energy_eV_per_atom": -0.522, "structure_is_from": "the Materials Project"}, {"formula": "CdCl2", "space_group": "R-3m", "share_of_atoms": 0.429, "formation_energy_eV_per_atom": -1.429, "structure_is_from": "the Materials Project"}], "energy_above_that_mixture_meV_per_atom": 38}, "structure": {"cell": {"a": 14.882, "b": 4.296, "c": 8.741, "beta": 124.93}, "sites": [["Cd", "2a", 0, 0, 0], ["In", "4i", 0.1373, 0, 0.5708], ["I", "4i", 0.4363, 0, 0.1603], ["Cl", "4i", 0.2001, 0, 0.3043]], "relaxed_in": "r²SCAN+rVV10", "before_relaxation": {"source": "a calculated one from the Alexandria database", "space_group": "C2/m", "cell": {"a": 15.609, "b": 4.372, "c": 8.708, "beta": 123.3}, "sites": [["Cd", "2a", 0, 0, 0], ["In", "4i", 0.1443, 0, 0.5731], ["I", "4i", 0.4537, 0, 0.1845], ["Cl", "4i", 0.1977, 0, 0.2891]]}}, "notes_on_the_results": {"notes": ["DFT reaches this structure both by itself and after a learned potential has taken the relaxation's first steps. No distortion of lower symmetry was looked for, except any that an order of spins or orbitals brings, so the crystal may be unstable against one.", "Through its 4 I and 2 Cl, Cd shares edges with 2 Cd, and corners with 6 In. Through its 3 Cl, In shares edges with 2 In, and corners with 3 Cd and 2 In (In–Cl–In 94°).", "The strongest bonds, judged by their lengths, form layers, and the shortest contact between those is In–In at 3.53 Å.", "No moments survive from a start with parallel spins.", "The band gap is indirect, from a point near k = (0.05, 0.24, 0.04) to a point near k = (0.01, 0.46, −0.47). The least direct gap lies at a point near k = (0, 0.31, 0.02). Here k is in the reciprocal axes of the conventional cell."]}, "run_times": {"relaxation_and_ground_state": ["The learned potential PET-MAD, first guess at the structure, which DFT may not use (7 atoms): 12 s on 4 vCPUs (AMD EPYC).", "Our DFT code, r²SCAN+rVV10 single point, 3 runs (7 atoms): from 8 s (36 k-points) to 21 s (48 k-points, spin-polarised) on 4 vCPUs (Intel Xeon), summing to 43 s.", "Our DFT code, r²SCAN+rVV10 relaxation, 3 runs (7 atoms): from 13 s (36 k-points, 4 steps) to 29 s (48 k-points, 9 steps) on 4 vCPUs (Intel Xeon), summing to 63 s.", "Our DFT code, r²SCAN+rVV10 relaxation (7 atoms, 189 k-points, 5 steps): 34 s on 16 vCPUs (Intel Xeon).", "Our DFT code, r²SCAN+rVV10 single point with band energies (7 atoms, 48 k-points, bands at 89 k-points): 12 s on 16 vCPUs (Intel Xeon).", "Our DFT code, r²SCAN+rVV10 single point with band energies, 2 runs (7 atoms, 48 k-points): 16 s (bands at 60 k-points) and 18 s (bands at 71 k-points) on 4 vCPUs (Intel Xeon).", "Our DFT code, r²SCAN+rVV10+SOC single point with band energies (7 atoms, 36 k-points, bands at 14 k-points): 6 s on 16 vCPUs (AMD EPYC).", "Together these used 24 vCPU-minutes."]}}